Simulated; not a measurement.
{"formula": "BaAg2SnTe3S", "space_group": "P1", "property": "second-order optical susceptibility", "method": {"name": "r²SCAN perturbation theory to third order, for the electrons at low frequency with the ions held, on the structure from r²SCAN+rVV10", "program": "The DFT code, with our own scripts for the figures over directions", "known_error": "The error of these figures isn't known, since our tests against measurement counted no such run."}, "notes": ["The response has local fields but no excitons, and keeps r²SCAN's own gap, which is about 0.4 eV on its k-mesh, though a mesh can miss the band edges.", "Where a cation has a lone pair, as Pb, Bi and Sn can, r²SCAN can greatly overstate the polar distortion, as it did in PbTiO₃ and Sn₂P₂S₆.", "The values leave out spin–orbit coupling.", "The remaining notes are on the crystal's structure and ground state.", "r²SCAN+rVV10 puts Cu's and Ag's filled d levels too high, so such a compound's gap is typically 0.6 to 1.1 eV too narrow, and can close."], "caution": "Some of these results are doubtful; see the notes after them.", "structure": {"cell": {"a": 6.912, "b": 6.779, "c": 6.979, "alpha": 109.98, "beta": 116.33, "gamma": 101.41}, "sites": [["Ag", "1a", 0, 0, 0], ["Ag", "1a", 0.3973, 0.4236, 0.1757], ["Ba", "1a", 0.1576, 0.7306, 0.502], ["Sn", "1a", 0.7132, 0.1859, 0.5116], ["Te", "1a", 0.0961, 0.5794, 0.9205], ["Te", "1a", 0.3243, 0.2535, 0.4969], ["Te", "1a", 0.6582, 0.1785, 0.0923], ["S", "1a", 0.7365, 0.8468, 0.5468]], "relaxed_in": "r²SCAN+rVV10", "starting_structure": "a calculated one from the Open Quantum Materials Database"}, "values": {"powder_d_pm_per_V": null, "largest_d_with_pump_and_harmonic_polarised_alike_pm_per_V": null}, "ground_state": {"method": "r²SCAN+rVV10", "program": "dft", "energy_above_hull_meV_per_atom": 55, "magnetic_order": "none"}, "notes_on_the_results": {"notes": ["This run failed a check, so its figures are only in these notes, as calculated, and aren't given as values. In r²SCAN+rVV10 the least direct gap is only 0.33 eV, under our limit of 0.7 eV, below which a response of third order depends strongly on the gap, and may not be converged.", "d = χ⁽²⁾/2 in pm/V, with x along a and y in the plane of a and b: d₁₁ = −312, d₂₂ = −131, d₃₂ = +125, d₃₃ = +111, d₁₃ = −79.2, d₂₃ = +47.4, d₁₄ = −31.7, d₁₂ = −23.5, d₃₁ = +23.3, d₁₆ = +2.23, and symmetry gives the rest.", "Kurtz and Perry's root mean square over orientations, as for a powder, is 200 pm/V. With the pump and its harmonic polarised alike, d reaches 319 pm/V, at θ = 78° from z and φ = 176° from x.", "The electrons' refractive index at low frequency is 2.779 for light polarised at θ = 81° from z and φ = 53° from x; 2.898 at θ = 43° from z and φ = 153° from x; 3.116 at θ = 49° from z and φ = −45° from x (x lies along a, and z is normal to a and b). Miller's ratio, the powder's d over the cube of the mean susceptibility of 7.61, is 0.454 pm/V. The run bounds its own numerical error at 0.43 pm/V in an entry of d.", "The remaining notes are on the crystal's structure and ground state.", "The crystal's relaxation moved far from the starting structure."]}, "run_times": {"this_property": ["r²SCAN DFPT Raman tensors and χ⁽²⁾ with their ground state (8 atoms, 4×4×4 k-mesh, 252-point k-mesh for the density and further k-points of its own for the field's response): 49 min on 16 vCPUs (Intel Xeon)."]}}